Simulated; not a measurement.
{"formula": "Sr3AlN3", "space_group": "P6_3/m", "property": "band gap", "method": {"name": "HSE06, without phonons or spin–orbit coupling, but for the values that name the coupling", "program": "dft", "known_error": "In our tests on 150 semiconductors to which it gave 1 to 4 eV, HSE06 missed the measured gap by 0.3 eV on average, and was up to about 1 eV too narrow in ionic ones."}, "structure": {"cell": {"a": 7.603, "c": 5.37}, "sites": [["Sr", "6h", 0.359, 0.0733, 0.25], ["Al", "2c", "1/3", "2/3", 0.25], ["N", "6h", 0.1061, 0.6951, 0.25]], "relaxed_in": "r²SCAN", "starting_structure": "a calculated one from the Materials Project"}, "values": {"band_gap_eV": 1.37, "gap_type": "indirect", "valence_top_at": "K", "conduction_bottom_at": "Γ", "least_direct_gap_eV": 1.4, "least_direct_gap_at": "Γ", "band_gap_with_spin_orbit_eV": 1.37}, "ground_state": {"method": "r²SCAN", "program": "dft", "energy_above_hull_meV_per_atom": 49, "band_gap_eV": 0.82, "magnetic_order": "none"}, "notes_on_the_results": {"notes": ["Spin–orbit coupling doesn't change the gap in r²SCAN on this structure, and so is taken not to change HSE06's.", "The remaining notes are on the crystal's structure and ground state.", "Another structure of this formula, one built by analogy with a form of Ca₃AlN₃, in space group P2_1/c, lies 35 meV per atom below the crystal."]}, "run_times": {"this_property": ["HSE06 single point with band energies (14 atoms, 80 k-points, bands at 3 k-points): 21 s on 16 vCPUs (AMD EPYC).", "r²SCAN+SOC single point with band energies (14 atoms, 80 k-points, with a search for the band edges over many further k-points): 9 s on 16 vCPUs (AMD EPYC).", "Together these used 8.0 vCPU-minutes.", "Of these, the runs added for a study of the band edges with spin–orbit coupling (methods run: r²SCAN+SOC) used 2.4 vCPU-minutes.", "A calculation may also rest on runs that weren't added for it."]}}